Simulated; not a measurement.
{"formula": "Al8SbAs7", "space_group": "F-43m", "property": "spin–orbit splittings at the band edges", "method": {"name": "r²SCAN with spin–orbit coupling", "program": "dft", "known_error": "In our tests on 11 semiconductors with no atom heavier than tellurium, r²SCAN's split-off energies were typically 5% under the measured ones (in Carrier and Wei, arXiv:cond-mat/0403409), while its gaps are usually too narrow, and its spin splittings have had only one test against measurement (Sakano et al., arXiv:1205.3005)."}, "notes": ["The bands, and so the gap, were made self-consistent with spin–orbit coupling, with no atom moved.", "The remaining notes are on the crystal's structure and ground state.", "The gap in r²SCAN is typically 20 to 30% too narrow, by our tests.", "With spin–orbit coupling a gap in r²SCAN is usually too narrow, so it needn't be nearer the real one than the gap without."], "values": {"r²SCAN_gap_without_the_coupling_eV": 1.38, "r²SCAN_gap_with_the_coupling_eV": 1.25, "valence_top_at": "Γ", "conduction_bottom_at": "Γ", "valence_split_off_energy_eV": 0.4, "valence_spin_splitting_meV": 0, "conduction_spin_splitting_meV": 0, "conduction_spin_splitting_coefficient_α_eV_Å": "under 0.05"}, "structure": {"cell": {"a": 11.485}, "sites": [["Al", "16e", 0.13, 0.13, 0.13], ["Al", "16e", 0.6246, 0.6246, 0.6246], ["Sb", "4a", 0, 0, 0], ["As", "4b", 0.5, 0.5, 0.5], ["As", "24g", 0.5004, 0.25, 0.25]], "relaxed_in": "r²SCAN", "starting_structure": "an ordered model of a disordered alloy, made by putting other elements into a structure from the Materials Project or the Crystallography Open Database and relaxing it with the learned potential PET-OMat"}, "ground_state": {"method": "r²SCAN", "program": "dft", "energy_above_hull_meV_per_atom": 20, "magnetic_order": "none"}, "notes_on_the_results": {"notes": ["Without the coupling, the valence edge at Γ is a threefold level. With it, the edge there is fourfold, counting spins, and a twofold level lies 396 meV lower, which is the split-off energy.", "Without the coupling, the conduction edge isn't a threefold level that lies clear of the other bands, so it gets no split-off energy.", "Spins at the valence edge: the band's two branches lie within 1 meV of each other. At Γ the level is fourfold, or nearly, so no one linear coefficient describes it.", "Spins at the conduction edge: the band's two branches lie within 1 meV of each other. Near Γ they have no splitting that is linear in k, or one with a coefficient under 0.05 eV Å."]}, "run_times": {"this_property": ["r²SCAN+SOC single point with band energies (16 atoms, 3×3×3 k-mesh, with a search for the band edges over many further k-points): 37 s on 16 vCPUs (AMD EPYC)."]}}